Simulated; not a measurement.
{"formula": "Mg3TcH7", "space_group": "P6_3/mmc", "property": "orbital make-up of the electronic states", "method": {"name": "r²SCAN, with Löwdin's projections of the states", "program": "our DFT code", "known_error": "In our tests on 61 crystals, our DFT code and VASP agreed within 0.05 eV on a centre and 1 point on a share nine times in ten, but another choice of orbitals often changes a share by 10 to 60% of itself, and typically moves a centre by 0.1 eV, or by 0.3 for an early metal's d and 0.7 for a metal's p."}, "notes": ["Our DFT code projects the states on free atoms' orbitals, made orthogonal by Löwdin's method, and our own script averages over energy, so counts and shares are approximate.", "A shell's centre is the mean energy of the middle 80% of its filled states, over all its element's atoms, and its marks are the means around their 10% and 90% points. Its count includes its share of the bonds, so a formally empty shell has one too.", "Energies are from the valence-band top, and states are counted down to −12 eV. A shell may have gaps between its marks, so its centre is a mean and needn't be a level. Weight in a distant band can pull a mark far out, and the centre too.", "The shares of the highest filled and the lowest empty state are means over any states that are degenerate with them. Those within 0.3 eV can differ, since a flatter band nearby can outweigh that state.", "The remaining notes are on the crystal's structure and ground state.", "The gap in r²SCAN is typically 20 to 30% too narrow, by our tests."], "caution": "Some of these results are doubtful; see the notes after them.", "values": {"filled_shells": {"Tc 4d": {"electrons_per_atom": 7.0, "centre_eV": -1.3, "lower_mark_eV": -4.6, "upper_mark_eV": -0.1}, "H 1s": {"electrons_per_atom": 1.4, "centre_eV": -3.79, "lower_mark_eV": -6.3, "upper_mark_eV": -1.9}}, "shares_within_0.3_eV_of_the_valence_band_top_percent": {"Tc 4d": 88, "H 1s": 6, "the rest": 7}, "shares_within_0.3_eV_of_the_conduction_band_bottom_percent": {"Tc 4d": 32, "H 1s": 22, "the rest": 46}, "shares_of_the_highest_filled_state_percent": {"Tc 4d": 95, "the rest": 5}, "shares_of_the_lowest_empty_state_percent": {"Tc 4d": 40, "H 1s": 24, "the rest": 36}}, "structure": {"cell": {"a": 4.806, "c": 10.461}, "sites": [["Mg", "2b", 0, 0, 0.25], ["Mg", "4f", "1/3", "2/3", 0.0679], ["Tc", "2a", 0, 0, 0], ["H", "2c", "1/3", "2/3", 0.25], ["H", "12k", 0.1685, 0.337, 0.5984]], "relaxed_in": "r²SCAN", "starting_structure": "a calculated one from the Materials Project"}, "ground_state": {"method": "r²SCAN", "program": "our DFT code", "energy_above_hull_meV_per_atom": 0, "magnetic_order": "none"}, "notes_on_the_results": {"notes": ["The rest of the states lies in shells that aren't named, such as most elements' outer s, or in no orbital, as between the atoms. At the conduction-band bottom it is so large that the named shells are a poor description. Most metals' empty p shells aren't projected on, so their neighbours' counts and shares take in part of that weight."]}, "run_times": {"this_property": ["Our DFT code, r²SCAN single point with density of states (22 atoms, 108 k-points, 1,014-point k-mesh for the density of states): 9 s on 16 vCPUs (AMD EPYC)."]}}